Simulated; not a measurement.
{"formula": "Ti3VO8", "space_group": "C222", "property": "magnetic ground state among collinear orders", "method": {"name": "r²SCAN+U (U = 1.4 eV on Ti and 1 eV on V)", "program": "dft", "known_error": "On oxides and halides with a U in our tests, it told rightly whether a magnet has a net moment or is an antiferromagnet in 158 of 184, missed measured ordered moments by 0.3 μB on average, and gave an order to 10 of 11 that really have none. Its competing phases and elements may have used one too. Put on one zero, their energies agreed within 0.13 meV per atom in nine of ten, but about one magnetic run in fifty ended in another state."}, "notes": ["The moments are spins alone, and a site's is that within a sphere whose radius is about 0.4 of its atom's shortest bond.", "A label such as O2 counts that element's sites, in the structure's order.", "A U can give moments to a compound with one d electron that really has none, as it does the metal SrVO₃, and VO₂, whose ions really pair."], "caution": "Some of these results are doubtful; see the notes after them.", "structure": {"cell": {"a": 5.329, "b": 9.01, "c": 5.727}, "sites": [["Ti", "2a", 0, 0, 0], ["Ti", "4k", 0.25, 0.25, 0.7541], ["V", "2d", 0, 0, 0.5], ["O", "4g", 0, 0.2217, 0], ["O", "4h", 0, 0.2113, 0.5], ["O", "8l", 0.2388, 0.0347, 0.7508]], "relaxed_in": "r²SCAN+U (U = 1.4 eV on Ti and 1 eV on V)", "starting_structure": "a calculated one from the Alexandria database"}, "values": {"magnetic_order": "ferromagnetic", "kind_of_order_is_decided_in_this_method": false, "net_moment_μB_per_formula_unit": 1.0, "magnetisation_T": 0.085, "site_moments_μB": {"V": 0.78, "O2": -0.04}, "list_of_orders": [{"order": "parallel spins", "energy_meV_per_magnetic_atom": 0}, {"order": "spins opposed in half of the V–V pairs at 5.23 Å and none at 5.73 Å", "energy_meV_per_magnetic_atom": 0.3}, {"order": "spins opposed in all of the V–V pairs at 5.23 Å and none at 5.73 Å", "energy_meV_per_magnetic_atom": 0.3}, {"order": "spins opposed in none of the V–V pairs at 5.23 Å and all at 5.73 Å", "energy_meV_per_magnetic_atom": 0.5}]}, "ground_state": {"method": "r²SCAN+U", "program": "dft", "energy_above_hull_meV_per_atom": 107}, "notes_on_the_results": {"notes": ["By their coarse meshes of k-points, the list's energies can be several meV off.", "The lowest orders that were compared lie within 1 meV per magnetic atom of each other, so in this method the crystal would order only below about 10 K, if at all, unless other pairs of spins couple more strongly.", "The magnetic order is undecided, since the lowest states are too close to rank with confidence. One of them has opposed spins and no net moment, and the values are for another.", "This is the lowest state found from seven collinear starts. The list's distances and energies, per V, are from rougher runs with fewer k-points, on the structure relaxed from parallel spins. With the full k-points, and relaxed only where that promised a gain, the best other state lies 0.3 meV per V higher. The gap depends on the order: in r²SCAN+U and on the same k-points, another state, with opposed spins and no net moment, has a gap that is 0.09 eV wider. In the rougher runs, an opposed order at +0.7 meV per V has a gap in r²SCAN+U that is 0.22 eV wider than parallel spins'. The list leaves out further states, from +0.6 up.", "The electrons with a U may settle in several states, and this is the lowest that a search found in this cell."]}}